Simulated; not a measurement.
{"formula": "Au3ScO6", "space_group": "P-1", "property": "point defect", "of": {"defect": "Au vacancy", "site": ["Au", "1e", 0.5, 0.5, 0]}, "method": {"name": "HSE06 supercell at one k-point, with the atoms held where r²SCAN left them after a search in PBEsol, and corrected for its size", "program": "VASP 6.6.1, with our DFT code for the band gap and the permittivities, and pydefect 0.10.1 for the correction"}, "notes": ["At a charge of −1 or above, the vacancy's holes can bond the anions around it in many ways. So further starting structures brought those anions together, or moved one towards the empty site. The most promising new structures, if any, were also relaxed in r²SCAN, and count where it finds them clearly lower. A still lower one isn't ruled out.", "Only the nearest neighbours are listed, so longer bonds may be left out.", "The remaining notes are on the crystal's structure and ground state.", "In our tests on compounds of Rh, Ir, Pd, Pt or Au with oxygen or a halogen, the gap in r²SCAN was typically 30 to 50% narrower than HSE06's, which may itself be too wide."], "caution": "Some of these results are doubtful; see the notes after them.", "structure": {"cell": {"a": 4.367, "b": 5.727, "c": 5.832, "alpha": 67.9, "beta": 87.1, "gamma": 90.82}, "sites": [["Au", "1a", 0, 0, 0], ["Au", "1e", 0.5, 0.5, 0], ["Au", "1f", 0.5, 0, 0.5], ["Sc", "1g", 0, 0.5, 0.5], ["O", "2i", 0.1793, 0.1435, 0.6517], ["O", "2i", 0.2393, 0.6884, 0.154], ["O", "2i", 0.3172, 0.6549, 0.6745]], "relaxed_in": "r²SCAN", "starting_structure": "a guess, made by putting other elements into another crystal's structure, and relaxing or resizing it with learned potentials"}, "values": {"host_band_gap_eV": 2.54, "stable_charges": null, "transition_levels": [{"charges": "+1/-1", "above_valence_band_eV": null, "below_conduction_band_eV": null}, {"charges": "-1/-3", "above_valence_band_eV": 1.6, "below_conduction_band_eV": 0.94}]}, "ground_state": {"method": "r²SCAN", "program": "our DFT code", "energy_above_hull_meV_per_atom": 0, "magnetic_order": "none"}, "notes_on_the_results": {"notes": ["Charges from +1 to −3 were calculated, in a supercell of 60 atoms whose images lie 9.6 Å apart. There, at one mean-value k-point, away from Γ, VASP relaxed 37 defect structures with PBEsol, and then, with r²SCAN, the best at each charge that the defect held. A relaxation stops, often at its first step in the second functional, once it is predicted to gain under 4 meV more in the first or 8 meV in the second, and that gain is counted. One that runs out of steps may have up to 50 meV left. The size correction (after Kumagai and Oba) uses a static permittivity of 9.4 to 12.9 by axis. Of three sites it is on the one that is lowest at a charge of −3, by 0.15 and 0.28 eV in PBEsol. Its other charges were started only there, and on another site its levels may differ.", "VASP then ran HSE06 on five of the defect's structures and on the perfect cell, with the atoms held. Those are the states that were stable in r²SCAN or might become so, and the hybrid hasn't tested any other charge. The valence-band top is the perfect cell's highest level, moved by r²SCAN's step from its k-point to the true top, and the gap of 2.5 eV is HSE06's by our DFT code. These values leave out spin–orbit coupling, which narrows the ground state's gap by 0.02 eV.", "As the Fermi level rises through the gap, the defect's charge seems to go from +1 to −1, then −3. (+1/−1) isn't settled: at a charge of 0, its hole might trap itself in so polar a crystal, and no distortion that would trap it was calculated. Whatever that state's energy, the charges +1 and −1 cross 1.19 eV above the valence-band top and 1.35 eV below the conduction-band bottom, so the acceptor level is at least that deep. The charge of +1 may not be stable at all, since the state at a charge of 0 may lie lower. (−1/−3) lies 1.60 eV above the valence-band top and 0.94 eV below the conduction-band bottom. It takes more than one electron at once (negative U), and there the charge −2 lies 0.14 eV higher.", "Counting from the valence-band top, the study from r²SCAN's energies, in the same gap, has (+1/−1) unsettled at 1.02 eV; (−1/−3) at 1.53 eV.", "At a charge of −3, its 4 nearest O (at first 1.98 Å away) move about 0.05 Å outwards. At a charge of −1, one O atom nearby moves 1.0 Å, and then has 1 O at 1.44 Å, while 3 other O atoms move 0.5 to 0.8 Å. At a charge of +1, one O atom nearby moves 1.0 Å, and then has 1 O at 1.45 Å, while one other O atom moves 1.0 Å, and 4 atoms have between them formed 2 O–O bonds of 1.45 Å.", "At a charge of −2, HSE06 leaves a force of 0.8 eV/Å, net of any in the perfect cell, on an atom of a localised state that misses being stable by 0.14 eV, so that state might gain up to some tenths of an eV by relaxing.", "HSE06 often makes so wide a gap too narrow, by a few tenths of an eV or, in the widest, by over 2 eV, so levels may lie further from one edge or both than is given, and one just inside the true gap may be missed."], "on_the_method": {"known_error": "This sort of defect wasn't checked systematically, but donors' levels deeper than 0.1 eV were 0.3 eV from measured ones on average, and anion vacancies' 0.5 eV."}}, "run_times": {"this_property": ["Our DFT code, r²SCAN single point (10 atoms, 72 k-points): 9 s on 4 vCPUs (AMD EPYC).", "Our DFT code, HSE06 single point with band energies (10 atoms, 120 k-points, bands at 4 k-points): 76 s on 16 vCPUs (AMD EPYC).", "Our DFT code, r²SCAN single point with band energies (10 atoms, 140 k-points, bands at 4 k-points): 14 s on 4 vCPUs (AMD EPYC).", "Our DFT code, r²SCAN DFPT Γ-point phonons, permittivity and Born charges with their ground state (10 atoms, 180 k-points, further k-points of its own for the field's response): 63 s on 16 vCPUs (AMD EPYC).", "pydefect, finite-size charge corrections, 49 runs: 2 to 5 s each on 4 vCPUs, summing to 2.0 min.", "Its runs, timed or not, include those on the perfect crystal, and the semilocal search for the defect's structures."]}}